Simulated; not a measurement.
{"formula": "C11H17ClO2", "space_group": "P-1", "property": "spin–orbit splittings at the band edges", "method": {"name": "r²SCAN with spin–orbit coupling", "program": "dft", "known_error": "In our tests on 11 semiconductors with no atom heavier than tellurium, r²SCAN's split-off energies were typically 5% under the measured ones (in Carrier and Wei, arXiv:cond-mat/0403409), while its gaps are usually too narrow, and its spin splittings have had only one test against measurement (Sakano et al., arXiv:1205.3005)."}, "notes": ["The bands, and so the gap, were made self-consistent with spin–orbit coupling, with no atom moved.", "The crystal has an inversion, which with time reversal keeps every level twofold, so no band's spins are split.", "Coordinates of k are in the reciprocal axes of the conventional cell.", "The remaining notes are on the crystal's structure and ground state.", "In a crystal of molecules, the gap in r²SCAN+rVV10 was typically 35 to 45% narrower than by G₀W₀ in our tests."], "caution": "The crystal's structure or ground state is in some doubt; see the notes after the results.", "structure": {"cell": {"a": 5.982, "b": 6.762, "c": 13.295, "alpha": 77.88, "beta": 80.29, "gamma": 85.09}, "sites": [["C", "2i", 0.1176, 0.3066, 0.2051], ["C", "2i", 0.0467, 0.2783, 0.8347], ["C", "2i", 0.1589, 0.18, 0.6239], ["C", "2i", 0.0966, 0.3944, 0.6428], ["C", "2i", 0.1264, 0.658, 0.1009], ["C", "2i", 0.2122, 0.4441, 0.1026], ["C", "2i", 0.1763, 0.4193, 0.7451], ["C", "2i", 0.1322, 0.6385, 0.7605], ["C", "2i", 0.4138, 0.1366, 0.61], ["C", "2i", 0.4334, 0.3656, 0.7353], ["C", "2i", 0.5018, 0.1582, 0.7084], ["H", "2i", 0.0589, 0.928, 0.4449], ["H", "2i", 0.1403, 0.1496, 0.1947], ["H", "2i", 0.0785, 0.0717, 0.6905], ["H", "2i", 0.0937, 0.1177, 0.8467], ["H", "2i", 0.0885, 0.5799, 0.3492], ["H", "2i", 0.2174, 0.3184, 0.2654], ["H", "2i", 0.1642, 0.3939, 0.0361], ["H", "2i", 0.0851, 0.6314, 0.5301], ["H", "2i", 0.2305, 0.6593, 0.8198], ["H", "2i", 0.199, 0.7387, 0.6878], ["H", "2i", 0.3977, 0.4346, 0.0905], ["H", "2i", 0.4533, 0.984, 0.5943], ["H", "2i", 0.4387, 0.0374, 0.7734], ["H", "2i", 0.313, 0.8634, 0.3017], ["H", "2i", 0.4922, 0.2447, 0.5426], ["H", "2i", 0.4833, 0.518, 0.3268], ["H", "2i", 0.4911, 0.375, 0.8078], ["O", "2i", 0.0714, 0.1546, 0.5327], ["O", "2i", 0.2011, 0.5324, 0.5558], ["Cl", "2i", 0.2735, 0.8371, 1.0025]], "relaxed_in": "r²SCAN+rVV10", "starting_structure": "a measured one from the Crystallography Open Database"}, "values": {"r²SCAN_gap_without_the_coupling_eV": 4.6, "r²SCAN_gap_with_the_coupling_eV": 4.6, "valence_top_at": "near k = (0.21, 0.21, 0.46)", "conduction_bottom_at": "near k = (0.37, 0.37, 0.13)", "valence_spin_splitting_meV": 0, "valence_spin_splitting_coefficient_α_eV_Å": 0, "conduction_spin_splitting_meV": 0, "conduction_spin_splitting_coefficient_α_eV_Å": 0}, "ground_state": {"method": "r²SCAN+rVV10", "program": "dft", "energy_above_hull_meV_per_atom": 142, "magnetic_order": "none"}, "notes_on_the_results": {"notes": ["Without the coupling, neither edge is a threefold level that lies clear of the other bands, so no split-off energy is given.", "The remaining notes are on the crystal's structure and ground state.", "The crystal's relaxation moved far from the starting structure.", "Its cell's b ends 6% shorter than in the measured structure from which it began. The calculation leaves out thermal and zero-point expansion."]}, "run_times": {"this_property": ["r²SCAN single point, 2 runs (62 atoms): 9 s (24 k-points) and 18 s (96 k-points) on 16 vCPUs (AMD EPYC).", "r²SCAN single point with band energies, 2 runs (62 atoms, 24 k-points): 13 s (bands at 45 k-points) and 16 s (bands at 88 k-points) on 16 vCPUs (AMD EPYC).", "r²SCAN+SOC single point with band energies (62 atoms, 24 k-points, with a search for the band edges over many further k-points): 25 s on 16 vCPUs (AMD EPYC).", "Together these used 22 vCPU-minutes."]}}